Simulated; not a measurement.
{"kind": "a ferroelectric domain wall's energy and its barrier to moving", "material": "BN", "phase": "wurtzite (P6₃mc), whose non-polar parent has flat hexagonal layers. That phase is assumed, and needn't be the stable one, nor switch in practice", "condition": "a bulk crystal strained across its polar axis, by −4% in both directions, with c relaxed, as in a film", "wall": "180° wall on (10-10), the zigzag inversion boundary IDB*", "method": "Plane-wave PAW DFT at 0 K, with no applied field and no zero-point energy, in our DFT code, whose builds are named with the runs below. The main method is r²SCAN+rVV10, on whose forces the structures were relaxed. The periodic cell has 36 sites and two walls, and is 19 Å long. Its first two vectors are the single domain's, and its third was free, under that domain's own stress, so that the energies are enthalpies. The two domains were joined at a plane and relaxed, from 3 starts. The learned potential PET-MAD then relaxed 15 shaken or shifted copies of one wall, and found no other low form that passed our tests. The step is a climbing elastic band of 7 images, on which one wall moves by 2.11 Å to its next like place, everywhere at once. PET-MAD relaxed 4 starting paths, and DFT 2 of them, with steps that the potential proposed. All that was done again in r²SCAN and PBEsol, each from its own relaxed crystal. The values in LDA and HSE06 are single points on the main method's structures, stretched to each one's own lattice, which tend to agree better than separate relaxations would. Our DFT code's energies are on a 5×7×1 k-mesh through Γ, where the relaxations had it shifted, at a cutoff of 540 eV (510 in HSE06). Its search for lower electronic states was on for each of those points, which were closed shells, without spin. A real wall moves far more easily, by small nuclei and with the help of heat.", "numerical_checks": "In a few early wurtzites and PbTiO₃, VASP's wall energies and barriers on the same structures lay within 3% of these. In 19 walls a search three times as wide changed no energy by over 0.1%, and lowered no barrier by over 3.4 mJ/m² (7%). In short cells of 17 wurtzites and PbTiO₃ the RPA's wall energies lay 3 to 14% over r²SCAN's, and its barriers within 9%. In AgI, CuI and CuBr its energies were 25 to 290% higher, and its barriers up to 41%. In nine fluorites its energies lay within 3%, but for the Pbca wall's, which were about 10 mJ/m² (35 to 71%) lower, and its barriers were up to 54% higher. In longer cells GaN's values moved by under 1%, and the energy and barrier of PbTiO₃'s 90° wall by 1.5 and 11%.", "series": ["The 180° wall on (10-10), the zigzag inversion boundary IDB*, in bulk BN that is strained across its polar axis, changing the biaxial strain"], "lab_check": "No measured barrier or binding energy was found, nor any directly measured wall energy, so those are unchecked. The main method met five of six marks on walls' structure and gap, which were set beforehand. At GaN's (10-10) wall one domain's Ga layers lie 7.5 pm along c from the other's N layers, against a measured 8 ± 1 (7% less), and the wall expands by 4.7 pm, against 0 ± 4, which is the miss (1.7% of the planes' spacing; Labat et al., doi:10.1021/acsnano.5b03857). That plane is lower than (11-20), as is seen. The gap there is unchanged within 0.4%, where luminescence suggests a fall of 0.55% (arXiv:1607.04036). That met its mark only barely, so small changes of a gap shouldn't be trusted. In GaN with 31% Sc, the steps between facing columns are 2% larger for the metals, and 15% smaller for N, than those imaged in a film that its authors modelled at that share (arXiv:2312.08645).", "doubts": ["Some of these results are doubtful; see the notes after them."], "wall_energy_mJ_per_m2": {"r²SCAN+rVV10": 982.2, "r²SCAN": 955.1, "PBEsol": 980.4, "LDA": 1038.6, "HSE06": 983.2}, "barrier_to_one_step_mJ_per_m2": {"r²SCAN+rVV10": 1762.0, "r²SCAN": 1752.5, "PBEsol": 1775.9, "LDA": 1868.7, "HSE06": 1873.4}, "agreement": "The methods agree on the sign of the wall's energy, and span 8% of the largest value. The methods agree on the sign of the barrier, and span 6% of the largest value.", "frame": "The wall lies in the xy plane, with the domain A above it and B below, and a step moves it upwards, so that B grows. From the non-polar parent, A's cations are shifted against its anions towards +x, and B's towards −x, and at a 90° wall both towards +z as well. A row is a line of atoms along x.", "in_r²SCAN+rVV10": {"single_domain": {"lattice_Å": {"a": 2.44, "c": 4.223}, "tensile_stress_GPa": {"a": -53.6, "c": -0.1}, "change_of_polarisation_as_the_wall_passes_by_Berry_phases_µC_per_cm2": 456.2}, "expansion_across_the_wall_pm": 1, "offset_of_A's_cation_lattice_from_B's_along_x_and_y_pm": [68, 0], "rows_across_the_wall": {"columns": "element, height above the wall (Å), shift along x (Å) from the middle of its three anions in the basal plane and the two along c", "rows": ["B -3.5 -0.535", "B -2.8 -0.539", "B -1.4 -0.548", "B -0.7 -0.465", "B 0.7 0.465", "B 1.4 0.548", "B 2.8 0.539", "B 3.5 0.535", "B 4.9 0.537"]}, "bonds_and_charges": {"about": "An ion's neighbours are the counter-ions within 1.27 times the mean of its three shortest bonds.", "in_a_domain": {"B": {"ions_by_number_of_neighbours": {"4": 2}, "shortest_mean_longest_bond_Å": [1.507, 1.525, 1.575], "least_and_most_Bader_charge": [2.28, 2.29]}, "N": {"least_and_most_Bader_charge": [-2.29, -2.28]}}, "within_2.9_Å_of_the_wall": {"B": {"ions_by_number_of_neighbours": {"4": 6}, "shortest_mean_longest_bond_Å": [1.49, 1.518, 1.576], "least_and_most_Bader_charge": [2.28, 2.3]}, "N": {"least_and_most_Bader_charge": [-2.3, -2.28]}}, "the_same_at_the_top_of_the_step": {"B": {"ions_by_number_of_neighbours": {"3": 1, "4": 5}, "shortest_mean_longest_bond_Å": [1.438, 1.507, 1.637], "least_and_most_Bader_charge": [2.28, 2.33]}, "N": {"least_and_most_Bader_charge": [-2.37, -2.26]}}}, "step": {"wall's_area_in_the_cell_Å2": 10.3, "images'_energies_meV": [0, 40, 648, 1134, 951, 940, 1134, 451, 0], "share_of_the_step's_dipole_by_formal_charges": [0.0, 0.02, 0.15, 0.32, 0.45, 0.54, 0.68, 0.88, 1.0], "furthest_move": "B, by 0.67 Å", "order": "The cell's 2 moving rows go one after another.", "field_that_would_tilt_every_image_below_the_start_to_first_order_MV_per_cm": 68.0}}, "in_r²SCAN": {"lattice_Å": {"a": 2.442, "c": 4.226}, "tensile_stress_GPa": {"a": -53.2, "c": -0.1}, "change_of_polarisation_as_the_wall_passes_by_Berry_phases_µC_per_cm2": 455.0}, "in_PBEsol": {"lattice_Å": {"a": 2.439, "c": 4.224}, "tensile_stress_GPa": {"a": -51.9, "c": 0.0}, "change_of_polarisation_as_the_wall_passes_by_Berry_phases_µC_per_cm2": 458.7}, "band_edges": {"about": "On the k-mesh, with the potentials lined up in the middles of the domains.", "r²SCAN+rVV10": {"gap_of_a_single_domain_eV": 5.48, "gap_of_the_cell_with_walls_eV": 5.446, "shifts_of_its_valence_and_conduction_edges_eV": [-0.01, -0.04]}, "HSE06": {"gap_of_a_single_domain_eV": 6.314, "gap_of_the_cell_with_walls_eV": 6.282, "shifts_of_its_valence_and_conduction_edges_eV": [-0.01, -0.04]}}, "structure_in_r²SCAN+rVV10": {"about": "The atoms within 5.5 Å of the plane where the domains were joined, in Å.", "cell": [[4.223, 0.0, 0.0], [0.0, 2.44, 0.0], [0.0, 1.22, 19.048]], "atoms": ["B 1.844 1.220 -4.934", "N 0.267 1.220 -4.936", "B -0.268 1.220 -3.525", "N 2.379 1.220 -3.523", "B 1.842 0.000 -2.822", "N 0.267 0.000 -2.822", "B -0.272 0.000 -1.402", "N 2.393 0.000 -1.406", "B 1.844 1.220 -0.746", "N 0.276 1.220 -0.744", "B 0.414 1.220 0.755", "N 1.983 1.220 0.753", "B 2.530 2.440 1.410", "N -0.134 2.440 1.415", "B 0.416 2.440 2.831", "N 1.992 2.440 2.830", "B 2.526 1.220 3.533", "N -0.120 1.220 3.532", "B 0.416 1.220 4.942", "N 1.991 1.220 4.944"]}, "notes_on_the_results": {"doubts": ["In r²SCAN+rVV10: The band didn't fully converge, and the largest force at its top is 0.05 eV/Å.", "In r²SCAN: The band didn't fully converge, and the largest force at its top is 0.04 eV/Å.", "In PBEsol: The band didn't fully converge, and the largest force at its top is 0.03 eV/Å."]}, "run_times": ["r²SCAN+rVV10 relaxation of the unit cell in our DFT code, with starts or steps proposed by the learned potential PET-MAD, and its Berry phases, 2 runs (4 atoms): 35 to 44 s each on 8 vCPUs (AMD EPYC).", "r²SCAN+rVV10 relaxations and elastic bands of a clean wall in our DFT code, with starts or steps proposed by the learned potential PET-MAD (36 atoms): 518 s on 16 vCPUs (AMD EPYC).", "r²SCAN+rVV10 single points in our DFT code, with a search for lower electronic states (36 atoms): 13 s on 16 vCPUs (AMD EPYC).", "LDA relaxation of the unit cell in our DFT code, with starts or steps proposed by the learned potential PET-MAD, and its Berry phases, 2 runs (4 atoms): 23 to 32 s each on 8 vCPUs (AMD EPYC).", "LDA single points in our DFT code, with a search for lower electronic states (36 atoms): 8 s on 16 vCPUs (AMD EPYC).", "HSE06 relaxation of the unit cell in our DFT code, with starts or steps proposed by the learned potential PET-MAD, 2 runs (4 atoms): 23 to 28 s each on 8 vCPUs (AMD EPYC).", "HSE06 single points in our DFT code, with a search for lower electronic states (36 atoms): 12 s on one H200.", "r²SCAN relaxation of the unit cell in our DFT code, with starts or steps proposed by the learned potential PET-MAD, and its Berry phases, 2 runs (4 atoms): 24 to 27 s each on 8 vCPUs (AMD EPYC).", "r²SCAN relaxations and elastic bands of a clean wall in our DFT code, with starts or steps proposed by the learned potential PET-MAD (36 atoms): 339 s on 16 vCPUs (AMD EPYC).", "r²SCAN single points in our DFT code, with a search for lower electronic states (36 atoms): 11 s on 16 vCPUs (AMD EPYC).", "PBEsol relaxation of the unit cell in our DFT code, with starts or steps proposed by the learned potential PET-MAD, and its Berry phases, 2 runs (4 atoms): 21 to 46 s each on 8 vCPUs (AMD EPYC).", "PBEsol relaxations and elastic bands of a clean wall in our DFT code, with starts or steps proposed by the learned potential PET-MAD (36 atoms): 599 s on 16 vCPUs (AMD EPYC).", "PBEsol single points in our DFT code, with a search for lower electronic states (36 atoms): 15 s on 16 vCPUs (AMD EPYC)."]}